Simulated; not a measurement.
{"formula": "BaIrO3", "space_group": "Pm-3m", "property": "relaxed structure and ground state", "method": {"name": "B3LYP", "program": "dft", "in_general": "The crystal is relaxed with density functional theory in a plane-wave PAW code, using B3LYP, a hybrid functional that was fitted to molecules, with a fifth of exact exchange, with spin. DFT starts from a learned potential's guess (PET-MAD or PET-OMat) where that lies near the starting structure, and from the starting structure too where the guess goes far. A few collinear magnetic orders are tried wherever a moment survives, and the relaxation keeps the starting symmetry unless such an order lowers it. All this is at 0 K, for perfectly ordered crystals, without zero-point energy, spin–orbit coupling, a Hubbard U or long-range dispersion forces. Here r²SCAN relaxes each crystal first and searches its magnetic orders. B3LYP then relaxes it again on a coarser k-mesh, and its energy is corrected to the usual mesh by the change that r²SCAN shows between the two. In HSE06, where we tested it, that leaves an error of about 2 meV per atom in an insulator, and up to 20 in a metal. Where both functionals give a crystal no moments and a gap of over 0.15 eV, and r²SCAN shows that the coarser mesh displaces its structure, that is corrected in the same way."}, "notes": ["B3LYP began from r²SCAN's result, and ran on a coarser k-mesh. Its energy is corrected to the usual mesh by the change that r²SCAN shows between the two, which in a metal leaves it uncertain by 5 to 20 meV per atom."], "caution": "Some of these results are doubtful; see the notes after them.", "structure": {"cell": {"a": 4.064}, "sites": [["Ba", "1a", 0, 0, 0], ["Ir", "1b", 0.5, 0.5, 0.5], ["O", "3c", 0, 0.5, 0.5]], "relaxed_in": "B3LYP", "starting_structure": "a calculated one from the Materials Project", "before_relaxation": {"space_group": "Pm-3m", "cell": {"a": 4.077}, "sites": [["Ba", "1a", 0, 0, 0], ["Ir", "1b", 0.5, 0.5, 0.5], ["O", "3c", 0, 0.5, 0.5]]}}, "values": {"volume_Å3_per_atom": 13.43, "density_g_per_cm3": 9.34, "formation_energy_eV_per_atom": -1.638, "band_gap_eV": 0.0, "magnetic_order": "ferrimagnetic", "net_spin_moment_μB_per_formula_unit": 0.02, "largest_atomic_spin_moment_μB": 0.43}, "notes_on_the_results": {"notes": ["Relaxed BaIrO₃: space group Pm-3m, 5 atoms in the primitive cell, 13.43 Å³ per atom, 9.34 g/cm³", "Neighbours: Ba has 12 O at 2.87 Å [BaO₁₂ cuboctahedron]. Ir has 6 O at 2.03 Å [IrO₆ octahedron]. O has 2 Ir at 2.03 Å (180° apart) and 4 Ba at 2.87 Å. The shortest Ba–Ir distance is 3.52 Å.", "Formation energy: −1.638 eV per atom, from bcc Ba (space group Im-3m), fcc Ir (space group Fm-3m) and O₂ molecules.", "Magnetism: undecided, since the lowest states are too close to rank with confidence. The results here are for one of them, which is ferrimagnetic, with a net moment of 0.02 μB per formula unit (μ₀M = 0.003 T). That doubt is from r²SCAN's search. Spins are opposed in 1/3 of the Ir–Ir pairs at 4.06 Å and in 2/3 at 5.75 Å. The pairs that O bridges at over 140° are Ir–O–Ir at 4.06 Å (180°), 1/3 opposed. The moments within atomic spheres, whose radii are about 0.4 of each atom's shortest bond and so grow with it, are Ir ±0.43; O ±0.15 and ±0.01 μB. r²SCAN searched the magnetic orders from nine collinear starts, and its best with opposed spins was then relaxed in B3LYP, as were parallel spins. In B3LYP it lies 0.3 meV per Ir below them, give or take 100 on these k-meshes, which is too little to rank them. In r²SCAN itself, the best order with opposed spins lies 3.9 meV per Ir below parallel spins.", "This order strains the crystal by up to 0.8%, which is averaged out in the structure above. Before that averaging, Ir has 6 O (4 at 2.02 and 2 at 2.05 Å).", "r²SCAN had relaxed the crystal to 13.05 Å³ per atom.", "Band gap (B3LYP): none, so it is a metal. The run keeps the crystal's symmetry, so it would miss a gap that needs orbitals or charges to order."]}, "run_times": {"this_calculation": ["The learned potential PET-MAD, first guess at the structure, which DFT may not use (5 atoms): 11 s on 4 vCPUs (AMD EPYC).", "r²SCAN single point, 34 runs: from 3 s (5 atoms, 7×7×7 k-mesh, light settings) to 26 s (10 atoms, 648 k-points, spin-polarised) on 4 vCPUs, summing to 5.2 min.", "r²SCAN single point (10 atoms, 864 k-points, spin-polarised): 8 s on 16 vCPUs (AMD EPYC).", "r²SCAN relaxation (5 atoms, 9×9×9 k-mesh, spin-polarised, 4 steps): 12 s on 4 vCPUs (Intel Xeon).", "r²SCAN relaxation, 2 runs (10 atoms, spin-polarised): 7 s (294 k-points, 5 steps) and 12 s (864 k-points, 4 steps) on 16 vCPUs (AMD EPYC).", "r²SCAN+U single point, 18 runs: from 4 s (5 atoms, 7×7×7 k-mesh, light settings) to 9 s (5 atoms, 1,372 k-points, spin-polarised) on 4 vCPUs, summing to 1.9 min.", "r²SCAN+U single point, 2 runs (spin-polarised): 7 s (10 atoms, 864 k-points) and 9 s (20 atoms, 128 k-points, light settings) on 16 vCPUs (AMD EPYC).", "r²SCAN+U search for the lowest filling of the orbitals, 2 runs (spin-polarised, light settings): 5 s (10 atoms, 18 k-points) and 31 s (5 atoms, 54 k-points) on 4 vCPUs (Intel Xeon).", "r²SCAN+U single point (5 atoms, 7×7×7 k-mesh, spin-polarised, light settings): 3 s on 4 vCPUs (Intel Xeon).", "B3LYP single point, 7 runs: from 11 s (5 atoms, 256 k-points) to 4.7 min (10 atoms, 128 k-points, spin-polarised) on 16 vCPUs, summing to 15 min.", "PBEsol+U single point, 11 runs: from 4 s (5 atoms, 54 k-points) to 7 s (10 atoms, 18 k-points, spin-polarised) on 4 vCPUs (Intel Xeon), summing to 64 s.", "PBEsol+U search for the lowest filling of the orbitals, 2 runs (10 atoms, 18 k-points, spin-polarised, light settings): 22 to 65 s each on 4 vCPUs (Intel Xeon).", "B3LYP relaxation, 3 runs: from 54 s (5 atoms, 256 k-points, 4 steps) to 9.1 min (10 atoms, 128 k-points, spin-polarised, 6 steps) on 16 vCPUs, summing to 15 min.", "Together these used 8.8 vCPU-hours."]}}